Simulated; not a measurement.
{"step": "SiH3F* → SiH3* + F*", "face": "Ti₅Si₃(0001)", "about": "Part of a network of reactions for the thermal atomic layer deposition of Ti5Si3 on itself. The slab was cut from the crystal at rev-vdW-DF2's lattice (a = 7.444, c = 5.105 Å), and is 7.7 Å thick, with its lowest 53% of atoms held and Si and Ti outermost. In rev-vdW-DF2 it had the lowest surface energy of 13 endings of 3 low-index faces that aren't polar, each in its smallest cell, at chemical potentials midway between those of the film's equilibria with its two neighbouring solids. It's a magnet in rev-vdW-DF2, with up to 0.3 μB on an atom, and the learned potentials that proposed its structures take no spin. In rev-vdW-DF2's tests of this slab with Cl, CO and an adatom, a finer k-mesh than the energies' moved an energy of adsorption by up to 0.005 eV (0.2%), and more held layers by 0.08 eV (3.8%), where the percentages are of those energies' mean size. The moments lie in the slab's held underside, and the calculated crystal has none. They vary by a few μB a cell with the method and the k-mesh, at little cost in energy. r²SCAN+rVV10 would make the clean slab a stronger magnet, and 10 meV an atom lower than without spin, but that state isn't used.", "method": "Plane-wave PAW DFT in our DFT code. rev-vdW-DF2 made the structures and vibrations, from starts that learned potentials proposed, and r²SCAN+rVV10, optB88-vdW and RPBE are single points on those structures. optB88-vdW is close kin to rev-vdW-DF2, so their agreement shows little, and RPBE has no dispersion, so it binds large fragments too weakly. A star marks what is adsorbed. Each fragment is alone in its cell on a clean face, where a film that grows is crowded and rough. Energies are electronic, with no zero-point energy unless they say so. The slab is Ti54Si36, with its lowest 48 atoms held, in a cell of 1.44 nm² by 25 Å, with a dipole correction. Its k-mesh is 2×2 shifted for structures and 3×3 shifted for energies, which are extrapolated from a Gaussian smearing of 0.2 eV. Each energy had a search for lower electronic states. rev-vdW-DF2's also tested for a magnet, and the other methods have spin only where it found one. Wavenumbers are with the slab held still, so by the reduced mass the stretch of a bond to one of its atoms is too low, by up to about half where that atom is much the lighter. Reactants and products are each at their lowest found, and apart, from runs that aren't among those timed here. For a metal complex that any cycle doses, a whole silane, H2, O2, O3 and N2O, that is only among the forms in which it lands from the gas. Free molecules and solids were relaxed in rev-vdW-DF2 too, in cells and meshes of their own, and each method has one cutoff for them and the slab. Atoms count as bonded within 1.22 times the sum of their covalent radii plus 0.1 Å, and hollows of different stacking aren't told apart.", "search": "The learned potential PET-MAD began 18 scans and 40 guesses with the bonds half made, and refined the lowest, which it also tried at 24 other places. Another learned potential climbed from 32 copies of the lowest tops. DFT tried 3 of the lowest paths, and a lower one may exist. Moves between sites and conformers are taken to be faster than the step. One calculator jumped between all these structures, which is the likely cause of any warning on its trajectory's energy.", "known_errors": ["Against 15 barriers of small molecules on Ru, Rh, Ir and NiAl, derived from measurements (three are those of functionals that match molecular beams, one of them RPBE), the mean absolute error was 0.41 eV (46% of the mean size) in rev-vdW-DF2, 0.50 (55%) in r²SCAN+rVV10, 0.35 (39%) in optB88-vdW and 0.16 (18%) in RPBE. On average rev-vdW-DF2 put the 7 from the gas 0.56 eV (77%) too low, the 5 splittings on the surface 0.29 eV (31%) too low and the 3 recombinations 0.28 eV (22%) too high. In rev-vdW-DF2, 29 differences between them of over 0.2 eV (0.87 on average) were 58% off, and 86% had the right sign. So rev-vdW-DF2 missed our pass mark (0.2 eV and 25%, with differences under 50% off and 85% right in sign). RPBE met it. Trends between faces are barely tested. No measured case had a halogen, a precursor or a large ligand, or was on Mo or a silicide.", "A random 162 steps were searched again on PET-MAD alone, about three times as hard and from another seed. In rev-vdW-DF2 its top was over 0.1 eV lower (about 14% of a typical barrier) in 24, and that much higher in 11. Only 10 of the lower ones were converged saddles that lead to the products, and those were at most 0.5 eV lower.", "As a test of the program alone, VASP made r²SCAN+rVV10 single points on the same structures for 1099 steps of smaller fragments without spin. Its barriers differed from our DFT code's by a mean 0.004 eV (0.6% of their mean size), and by at most 0.03."], "outcome": "The top is a saddle that was converged on DFT's forces, with a negative curvature along its mode. DFT relaxations from its two sides gave the structures before and after it. Those could stop at 0.05 eV/Å, so either may be a shelf and no true minimum.", "top_above_the_reactants_eV": {"rev-vdW-DF2": 0.33, "r²SCAN+rVV10": 0.4, "optB88-vdW": 0.32, "RPBE": 0.39, "range": "0.08 eV, 22% of their mean size (0.08 eV without RPBE)"}, "top_above_the_free_molecule_eV": {"rev-vdW-DF2": -2.21, "r²SCAN+rVV10": -2.33, "optB88-vdW": -2.1, "RPBE": -1.42, "range": "0.91 eV, 45% of their mean size (0.23 eV without RPBE)", "signs": "agree"}, "reaction_energy_eV": {"rev-vdW-DF2": -1.07, "r²SCAN+rVV10": -1.09, "optB88-vdW": -1.09, "RPBE": -0.83, "range": "0.26 eV, 25% of their mean size (0.02 eV without RPBE)", "signs": "agree"}, "rates": {"about": "By transition-state theory, at kT/h over the highest in free energy of the top and the two sides, with no tunnelling, diffusion or count of equivalent paths. Where two fragments meet, a constant is per site, and is to be multiplied by both coverages. The adsorbate's atoms vibrate harmonically on a rigid slab, with imaginary modes and those under 50 cm⁻¹ raised to that, which understates the entropy of what is loosely bound.", "°C": [200, 300, 400], "forward": {"rev-vdW-DF2_zero_point_change_to_the_top_eV": -0.04, "rev-vdW-DF2_prefactor_over_the_top_at_300_°C_per_s": "7.5e+12", "log10_rate_constant_per_s": {"rev-vdW-DF2": [9.7, 10.3, 10.7], "r²SCAN+rVV10": [9.0, 9.7, 10.3], "optB88-vdW": [9.9, 10.5, 10.9], "RPBE": [9.1, 9.9, 10.3], "range": [0.9, 0.8, 0.6], "range_without_RPBE": [0.9, 0.8, 0.6]}}, "backward": {"rev-vdW-DF2_zero_point_change_to_the_top_eV": -0.01, "rev-vdW-DF2_prefactor_over_the_top_at_300_°C_per_s": "1.1e+13", "log10_rate_constant_per_s": {"rev-vdW-DF2": [-1.7, 0.9, 2.7], "r²SCAN+rVV10": [-2.7, 0.1, 2.0], "optB88-vdW": [-1.8, 0.8, 2.6], "RPBE": [0.3, 2.5, 4.1], "range": [3.0, 2.4, 2.1], "range_without_RPBE": [1.0, 0.8, 0.7]}}, "from_the_gas": {"about": "Of an ideal gas that is trapped at every collision, and then either leaves or takes this step, on 15 sites a nm².", "collisions_per_site_and_s_at_10_Pa": [11000.0, 10000.0, 9600.0], "log10_chance_per_collision": {"rev-vdW-DF2": [0.0, 0.0, 0.0], "r²SCAN+rVV10": [0.0, 0.0, 0.0], "optB88-vdW": [0.0, 0.0, 0.0], "RPBE": [0.0, 0.0, 0.0], "range": [0.0, 0.0, 0.0], "range_without_RPBE": [0.0, 0.0, 0.0]}}}, "in_rev-vdW-DF2": {"apart": {"SiH3F*": "Si to 3 Ti; H to 1 Ti (×3)", "F*": "F to 3 Ti", "SiH3*": "Si to 3 Ti; H to 1 Ti (×2)"}, "along_the_path": {"before": {"eV_against_the_top_on_the_structures_mesh": -0.14, "parting_F1–Si2_Å": 1.76, "bonded": "F to 1 Ti; Si to 3 Ti; H to 1 Ti (×2)"}, "top": {"eV_against_the_top_on_the_structures_mesh": 0.0, "parting_F1–Si2_Å": 2.13, "bonded": "F to 1 Ti; Si to 3 Ti; H to 1 Ti (×2)"}, "after": {"eV_against_the_top_on_the_structures_mesh": -0.13, "parting_F1–Si2_Å": 2.76, "bonded": "F to 1 Ti; Si to 3 Ti; H to 1 Ti (×2)"}}, "at_the_top": {"bonds_to_the_slab_Å": {"F1–Ti(s)": [1.91], "Si2–Ti(s)": [2.54, 2.54, 2.73], "H4–Ti(s)": [1.85], "H5–Ti(s)": [1.86]}, "own_bonds_Å": {"F1–Si2": 2.13, "Si2–H3": 1.49, "Si2–H4": 1.66, "Si2–H5": 1.65}, "bader_charge_e": -1.16, "bader_charges_e": {"F1": -0.74, "Si2": 1.44, "H3": -0.61, "H4": -0.61, "H5": -0.62}, "work_function_eV": {"clean": 4.54, "with_it": 4.75}, "d_band_centre_of_the_bonded_atoms_when_clean_eV": 0.95, "moment_of_the_cell_μB": {"clean": 2.07, "with_it": 0.22}, "largest_move_of_a_slab_atom_Å": 0.27, "wavenumbers_cm-1": "166i 117 152 194 310 389 449 449 671 747 1325 1343 1396 1411 2171", "structure_Å": "F1 0.00 0.00 1.98; Si2 0.02 2.12 1.74; H3 0.03 2.09 3.23; H4 1.53 2.81 1.68; H5 -1.50 2.77 1.69; Ti(s) 0.01 -0.03 0.07; Ti(s) -1.54 2.73 -0.17; Ti(s) 1.57 2.73 -0.17"}}, "doubts": ["Some of these results are doubtful; see the notes after them."], "notes_on_the_results": {"doubts": ["SiH3F* has no spin in r²SCAN+rVV10, which would make the slab a stronger magnet. Its energy includes rev-vdW-DF2's change with spin less the clean slab's, of -0.02 eV.", "SiH3F* had the program's warning on its electronic state: unconfirmed state.", "F* has no spin in r²SCAN+rVV10, which would make the slab a stronger magnet. Its energy includes rev-vdW-DF2's change with spin less the clean slab's, of -0.04 eV.", "F* had the program's warning on its electronic state: changed order, unconfirmed state.", "SiH3* has no spin in r²SCAN+rVV10, which would make the slab a stronger magnet. Its energy includes rev-vdW-DF2's change with spin less the clean slab's, of -0.02 eV.", "SiH3* had the program's warning on its electronic state: unconfirmed state.", "The top has no spin in r²SCAN+rVV10, which would make the slab a stronger magnet. Its energy includes rev-vdW-DF2's change with spin less the clean slab's, of -0.01 eV.", "The top had the program's warning on its electronic state: unconfirmed state.", "On PET-MAD the molecule broke as it landed in 11 of 40 tries, so it probably also has a faster way to split than this one."]}, "run_times": ["a search for a fragment's poses with the learned potential PET-MAD (95 atoms): 642 s on 16 vCPUs (Intel Xeon).", "a search for a step's saddles with the learned potential PET-MAD (95 atoms): 1,056 s on 16 vCPUs (AMD EPYC).", "rev-vdW-DF2 search for a saddle and its ends in our DFT code, with the learned potential PET-MAD choosing the steps, 2 runs (95 atoms): 923 to 3,076 s each on 16 vCPUs (AMD EPYC).", "rev-vdW-DF2 relaxation of a slab in our DFT code (90 atoms): 360 s on 16 vCPUs (AMD EPYC).", "rev-vdW-DF2 single point on a slab in our DFT code, with a search for lower electronic states, 5 runs (90 to 95 atoms): 38 to 9,352 s each on 16 vCPUs (AMD EPYC, Intel Xeon).", "r²SCAN+rVV10 single point on a slab in our DFT code, with a search for lower electronic states, 2 runs (90 to 95 atoms): 334 to 403 s each on 16 vCPUs (Intel Xeon).", "optB88-vdW single point on a slab in our DFT code, with a search for lower electronic states, 2 runs (90 to 95 atoms): 889 to 2,874 s each on 16 vCPUs (AMD EPYC, Intel Xeon).", "RPBE single point on a slab in our DFT code, with a search for lower electronic states, 2 runs (90 to 95 atoms): 1,175 to 3,418 s each on 16 vCPUs (AMD EPYC, Intel Xeon).", "searches for saddles and their ends with a learned potential, and not DFT (95 atoms): 22 s on one shared H100.", "rev-vdW-DF2 force constants of an adsorbate by finite differences in our DFT code (95 atoms): 1,434 s on 16 vCPUs (AMD EPYC)."]}